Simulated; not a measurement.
{"material": "amorphous Si₆₃La₃₇ oxide", "family": "silicate, aluminate and oxynitride glasses", "design": {"Al": 0, "Mg": 0, "Sr": 0, "La": 37, "Y": 0, "Sc": 0, "Ta": 0, "Ti": 0, "nitrogen": 0}, "nominal_atomic_percent": {"Si": 22.38, "La": 13.14, "O": 64.48}, "method": "A learned potential (a NEP fitted to r²SCAN) cooled 16 melts of about 398 atoms from 3830 K at 7 K/ps in LAMMPS. Anions were kept from pairing in the melts, and any percentage of N in the name is of the anions. The densities and neighbours are the potential's, at 300 K, over the 16 that stayed amorphous. The mean coordination counts the anions around a cation, which lie within 3.2 Å of La and 2.1 Å of Si. The neighbours are counted in the same way. The rest are means over small cells, which the potential quenched faster. r²SCAN in the DFT code relaxed the atoms without spin, in a cell whose volume the potential had set, and HSE06 was run on the result. A gap lies between a cell's highest filled and lowest empty levels at Γ, so tail and defect states count. The formation energy is from the elements' crystals and O₂ and N₂ molecules, with no correction. The quench is many orders of magnitude faster than any real melt's, and the glass has no hydrogen or pores, so a deposited film may be denser or lighter. This composition may crystallise or unmix when it is really melted.", "check_against_measurements": {"summary": "This method's density was compared with 56 measurements on bulk silicate, aluminate and oxynitride glasses, of which 23 were new after the potential's last refit. It was 4% low on average and 11% low at worst, in the only glass with Ta, and a change between two glasses was off by 3.7% (root mean square). Only one glass had Ti, and every one with nitrogen also had Mg, Sr, Sc, Y or La. The number density is the same quantity over the known mean mass, so it has the same errors. No deposited film was compared, and nor was any gap, formation energy or coordination number.", "properties": {"density": {"bar": "met", "least_change_taken_as_resolved": "8%"}, "number density": {"bar": "met", "least_change_taken_as_resolved": "8%"}}}, "density_g_per_cm3": {"mean": 3.883, "standard_error": 0.014}, "atoms_per_nm3": {"mean": 67.118, "standard_error": 0.214}, "mean_coordination": {"mean": 5.149, "standard_error": 0.013}, "formation_energy_ev_per_atom": {"mean": -3.225, "standard_error": 0.004}, "r2scan_gap_ev": {"mean": 4.568, "standard_error": 0.045}, "hse06_gap_ev": {"mean": 5.844, "standard_error": 0.063}, "each_glass_density_g_per_cm3": [3.847, 3.819, 3.896, 3.839, 3.895, 3.954, 3.941, 3.901, 3.873, 3.778, 3.894, 3.801, 3.961, 3.912, 3.971, 3.848], "neighbours": {"La": {"O": {"number": 7.104, "distance_angstrom": 2.57}}, "Si": {"O": {"number": 4.004, "distance_angstrom": 1.634}}}, "small_cells": {"asked": 6, "relaxed": 6, "with_hse06": 6, "whose_relaxation_ended_early": 0, "with_crystalline_order": 0}, "run_times": ["a learned potential's quench at 7 K/ps in LAMMPS, 4 melts to a run, 4 runs (397 atoms): 3,034 to 3,606 s each on 4 vCPUs (AMD EPYC).", "a learned potential's quench of 6 small cells in LAMMPS (79 atoms): 120 s on 4 vCPUs (AMD EPYC).", "r²SCAN relaxation, 6 runs (76 to 79 atoms): 37 to 114 s each on 16 vCPUs (Intel Xeon).", "r²SCAN single point, 6 runs (76 to 79 atoms): 9 to 19 s each on 16 vCPUs (Intel Xeon).", "HSE06 single point, 6 runs (76 to 79 atoms): 30 to 39 s each on 16 vCPUs (Intel Xeon)."]}